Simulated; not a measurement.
{"formula": "RbDy(SeO4)2", "space_group": "P-3", "property": "Bader charges", "method": {"name": "r²SCAN, with Bader's analysis of the density", "program": "our DFT code", "known_error": "In our tests on ten compounds of lanthanides with 4f in the core, our DFT code's charge on the lanthanide was 0.03 to 0.08 e higher than VASP's, and no other element's differed by more."}, "notes": ["Sites are numbered by element in the order of the structure's list, and are given only where an element's atoms differ by 0.05 e or more.", "A Bader charge is not an oxidation state: in a salt it's usually smaller, and in an alloy it also counts how the atoms share the space.", "Our own script averages the atoms' charges, and gives any maximum of the density on a bond between two like atoms of a non-metal or metalloid to those atoms.", "The remaining notes are on the crystal's structure and ground state.", "Dy is calculated as trivalent, with its 4f electrons held in the core, so their moment and levels are left out. Its PAW file is pslibrary's, regenerated with an added f projector that was set by agreement with VASP.", "The gap in r²SCAN is usually too narrow, but the 4f levels that are left out, above all Pr's and Tb's, can really lie inside a wide gap, and make the real one narrower still."], "values": {"mean_charges_e": {"Rb": 0.91, "Dy": 2.33, "Se": 3.02, "O": -1.16}, "charges_of_unlike_sites_e": {"O1": -1.09, "O2": -1.19}, "mean_basin_volumes_Å3": {"Rb": 27.8, "Dy": 13.7, "Se": 8.5, "O": 18.4}}, "structure": {"cell": {"a": 5.408, "c": 8.444}, "sites": [["Rb", "1a", 0, 0, 0], ["Dy", "1b", 0, 0, 0.5], ["Se", "2d", "1/3", "2/3", 0.2668], ["O", "2d", "1/3", "2/3", 0.0758], ["O", "6g", 0.0793, 0.3574, 0.3359]], "relaxed_in": "r²SCAN", "starting_structure": "a calculated one from the Alexandria database"}, "ground_state": {"method": "r²SCAN", "program": "our DFT code", "energy_above_hull_meV_per_atom": 0, "magnetic_order_without_4f_moments": "none"}, "notes_on_the_results": {"notes": ["The basins leave out 4% of the cell, where the density is under 0.001 electrons per bohr³."]}, "run_times": {"this_property": ["Our DFT code, r²SCAN single point with Bader charges (12 atoms, 192 k-points): 17 s on 4 vCPUs (Intel Xeon)."]}}